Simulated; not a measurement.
{"formula": "Na4Sr2GeP4", "space_group": "Cc", "property": "refractive index and optical absorption", "method": {"name": "r²SCAN+rVV10 by independent particles, moved to HSE06's gap, without excitons, local fields, phonons or spin–orbit coupling", "program": "dft", "known_error": "In our tests on 54 crystals with direct gaps over 1.2 eV, it missed the refractive index measured below the gap by 3% on average, while Abbe numbers were about a quarter too high, and absorption near the edge was often only half the measured."}, "notes": ["The onsets share the error of HSE06's gap. In our tests on 150 semiconductors to which it gave 1 to 4 eV, HSE06 missed the measured gap by 0.3 eV on average, and was up to about 1 eV too narrow in ionic ones."], "caution": "Some of these results are doubtful; see the notes after them.", "structure": {"cell": {"a": 9.296, "b": 16.093, "c": 7.266, "beta": 90.8}, "sites": [["Na", "4a", 0, 0.0709, 0], ["Na", "4a", 0.0849, 0.4235, 0.5362], ["Na", "4a", 0.0866, 0.2353, 0.6991], ["Na", "4a", 0.301, 0.3544, 0.0238], ["Sr", "4a", 0.0056, 0.2604, 0.1966], ["Sr", "4a", 0.2892, 0.0252, 0.6933], ["Ge", "4a", 0.3004, 0.1676, 0.312], ["P", "4a", 0.006, 0.4054, 0.9198], ["P", "4a", 0.0837, 0.0968, 0.4041], ["P", "4a", 0.2908, 0.3056, 0.4118], ["P", "4a", 0.2931, 0.1629, 0.9843]], "relaxed_in": "r²SCAN+rVV10", "starting_structure": "a guess, made by putting other elements into another crystal's structure, and relaxing or resizing it with learned potentials"}, "values": {"refractive_index_at_long_wavelengths": 2.59, "electronic_permittivity": 6.7, "refractive_index_at_589_nm": 2.9, "refractive_index_at_589_nm_by_polarisation": {"at 20° from a": 2.84, "at 21° from c": 2.93, "along b": 2.94}, "birefringence_at_long_wavelengths": 0.046, "birefringence_at_589_nm": 0.102, "abbe_number": null, "onset_of_direct_absorption_at_1_per_μm_eV": 1.55, "onset_above_band_gap_eV": 0.21, "onset_of_direct_absorption_at_10_per_μm_eV": 2.61, "direct_absorption_at_589_nm_per_μm": 4.0, "efficiency_of_an_ideal_solar_cell_0.5_μm_thick_by_direct_absorption_percent": 27.6}, "ground_state": {"method": "r²SCAN+rVV10", "program": "dft", "energy_above_hull_meV_per_atom": 0, "magnetic_order": "none"}, "notes_on_the_results": {"notes": ["Every transition is moved up by 0.44 eV, which makes the least direct gap 1.34 eV, as in HSE06. That is also its band gap.", "The transition across r²SCAN+rVV10's least direct gap, at Γ, is weak: its Kane energy 2|p|²/m is 0.58 eV, as a mean over polarisations. The first transition at that point whose mean Kane energy is 1 eV or more lies 0.21 eV higher.", "Some polarisation reaches 1 per μm at 1.38 eV, and at 1.61 eV all of them do, a spread of 0.22 eV. The first polarisation lies nearly perpendicular to the ab plane and the last along b, 90° apart.", "Up to 8 eV, the mean ε₂, smoothed by 0.1 eV, has peaks of 9.9 at 4.3 eV and 9.9 at 5.3 eV.", "Light of 589 nm lies above the direct gap, so the index there is the real part of a complex one, which we haven't tested and which can change fast with the wavelength. The mean index rises by 0.2305 from 656 to 486 nm, for an Abbe number of 8.3, which doesn't count, since the crystal absorbs at or near those wavelengths.", "Sunlight (AM1.5G) offers 35.0 mA/cm² above the band gap of 1.34 eV, of which a film 500 nm thick on a mirror, with no reflection at its front, absorbs 28.9. With only the radiative loss of a perfect absorber with that gap, a film's efficiency would be 27.6%.", "The remaining notes are on the crystal's structure and ground state.", "At its size, the gap in r²SCAN+rVV10 is typically 20 to 40% too narrow, by our tests, and can be under half the real one."]}, "run_times": {"this_property": ["HSE06 single point with band energies (22 atoms, 36 k-points, bands at 5 k-points): 52 s on 32 vCPUs (Intel Xeon).", "r²SCAN+rVV10 single point with independent-particle optics (22 atoms, 64 k-points, 209 bands, k·p interpolation between the k-points): 1.7 min on 16 vCPUs (Intel Xeon).", "r²SCAN+rVV10 single point with independent-particle optics (22 atoms, 64 k-points, 1 k-point for the optics, 53 empty bands): 53 s on 16 vCPUs (Intel Xeon).", "Together these used 69 vCPU-minutes."]}}